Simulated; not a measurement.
{"formula": "V6CS2", "space_group": "C2/m", "property": "Bader charges", "method": {"name": "r²SCAN, with Bader's analysis of the density", "program": "our DFT code", "known_error": "In our tests on over 100 crystals, our DFT code's and VASP's mean charges of an element differed by 0.01 e in the median, and by about 0.3 e at most, in perchlorates, where our DFT code's match a calculation with all the electrons."}, "notes": ["Sites are numbered by element in the order of the structure's list, and are given only where an element's atoms differ by 0.05 e or more.", "A Bader charge is not an oxidation state: in a salt it's usually smaller, and in an alloy it also counts how the atoms share the space.", "Our own script averages the atoms' charges, and gives any maximum of the density on a bond between two like atoms of a non-metal or metalloid to those atoms.", "Electrons between the atoms, as in an electride, count as an atom's unless the density has a maximum there."], "values": {"mean_charges_e": {"V": 0.81, "C": -1.8, "S": -1.52}, "charges_of_unlike_sites_e": {"V1": 0.77, "V2": 0.49, "V3": 1.15}, "mean_basin_volumes_Å3": {"V": 10.6, "C": 10.7, "S": 16.0}}, "structure": {"cell": {"a": 9.848, "b": 3.068, "c": 7.038, "beta": 90.71}, "sites": [["V", "4i", 0.0439, 0, 0.7144], ["V", "4i", 0.3521, 0, 0.5671], ["V", "4i", 0.3732, 0, 0.9472], ["C", "2a", 0, 0, 0], ["S", "4i", 0.2667, 0, 0.2433]], "relaxed_in": "r²SCAN", "starting_structure": "a calculated one from the Alexandria database"}, "ground_state": {"method": "r²SCAN", "program": "our DFT code", "energy_above_hull_meV_per_atom": 94, "magnetic_order": "none"}, "run_times": {"this_property": ["Our DFT code, r²SCAN single point with Bader charges (9 atoms, 864 k-points): 14 s on 16 vCPUs (AMD EPYC)."]}}